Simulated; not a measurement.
{"formula": "RbPbCo2Cl8", "space_group": "R-3", "property": "Bader charges", "method": {"name": "r²SCAN+U+rVV10 (U = 2.3 eV on Co), with Bader's analysis of the density", "program": "our DFT code", "known_error": "In our tests on over 100 crystals, our DFT code's and VASP's mean charges of an element differed by 0.01 e in the median, and by about 0.3 e at most, in perchlorates, where our DFT code's match a calculation with all the electrons."}, "notes": ["A Bader charge is not an oxidation state: in a salt it's usually smaller, and in an alloy it also counts how the atoms share the space.", "Our own script averages the atoms' charges, and gives any maximum of the density on a bond between two like atoms of a non-metal or metalloid to those atoms.", "Electrons between the atoms, as in an electride, count as an atom's unless the density has a maximum there.", "The values leave out spin–orbit coupling.", "The remaining notes are on the crystal's structure and ground state.", "r²SCAN+U+rVV10 can choose the wrong magnetic order, or give one to a crystal that really has none."], "caution": "The crystal's structure or ground state is in some doubt; see the notes after the results.", "values": {"mean_charges_e": {"Rb": 0.89, "Pb": 1.43, "Co": 1.25, "Cl": -0.6}, "mean_basin_volumes_Å3": {"Rb": 29.2, "Pb": 21.8, "Co": 12.5, "Cl": 30.8}}, "structure": {"cell": {"a": 6.416, "c": 27.098}, "sites": [["Rb", "3a", 0, 0, 0], ["Pb", "3b", 0, 0, 0.5], ["Co", "6c", 0, 0, 0.2527], ["Cl", "6c", 0, 0, 0.3338], ["Cl", "18f", -0.0142, 0.3495, 0.4414]], "relaxed_in": "r²SCAN+U+rVV10 (U = 2.3 eV on Co)", "starting_structure": "a calculated one from the Alexandria database"}, "ground_state": {"method": "r²SCAN+U+rVV10", "program": "our DFT code", "energy_above_hull_meV_per_atom": 99, "magnetic_order": "ferromagnetic", "kind_of_order_is_decided_in_this_method": false}, "notes_on_the_results": {"notes": ["The remaining notes are on the crystal's structure and ground state.", "The magnetic order is undecided, since the lowest states are too close to rank with confidence.", "The ground state's Fermi level lies about 0.2 eV below a gap of about 2.7 eV, with 1 hole between them for every 12 atoms.", "The crystal comes out as a metal with its U, which suits insulators: a U favours moments, and an order of charges or orbitals that would open a gap can be missed."]}, "run_times": {"this_property": ["Our DFT code, r²SCAN+U+rVV10 single point with Bader charges (12 atoms, 384 k-points, spin-polarised): 1.8 min on 16 vCPUs (AMD EPYC)."]}}